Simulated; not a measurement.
{"formula": "C28H20N6", "space_group": "P-1", "property": "spin–orbit splittings at the band edges", "method": {"name": "r²SCAN with spin–orbit coupling", "program": "dft", "known_error": "In our tests on 11 semiconductors with no atom heavier than tellurium, r²SCAN's split-off energies were typically 5% under the measured ones (in Carrier and Wei, arXiv:cond-mat/0403409), while its gaps are usually too narrow, and its spin splittings have had only one test against measurement (Sakano et al., arXiv:1205.3005)."}, "notes": ["The bands, and so the gap, were made self-consistent with spin–orbit coupling, with no atom moved.", "The crystal has an inversion, which with time reversal keeps every level twofold, so no band's spins are split.", "Coordinates of k are in the reciprocal axes of the conventional cell."], "caution": "The crystal's structure or ground state is in some doubt; see the notes after the results.", "values": {"r²SCAN_gap_without_the_coupling_eV": 1.82, "r²SCAN_gap_with_the_coupling_eV": 1.82, "valence_top_at": "zone-boundary point k = (0, 0, 0.5)", "conduction_bottom_at": "near k = (0.5, 0.5, 0.25)", "valence_spin_splitting_meV": 0, "valence_spin_splitting_coefficient_α_eV_Å": 0, "conduction_spin_splitting_meV": 0, "conduction_spin_splitting_coefficient_α_eV_Å": 0}, "structure": {"cell": {"a": 6.949, "b": 8.143, "c": 10.347, "alpha": 79.99, "beta": 77.73, "gamma": 71.41}, "sites": [["C", "2i", 0.0751, 0.2462, 0.1172], ["C", "2i", 0.0736, 0.4083, 0.1474], ["C", "2i", 0.0888, 0.136, 0.4766], ["C", "2i", 0.0968, 0.4918, 0.7736], ["C", "2i", 0.0965, 0.8129, 0.8299], ["C", "2i", 0.1141, 0.8356, 0.4586], ["C", "2i", 0.1806, 0.274, 0.4535], ["C", "2i", 0.2027, 0.9715, 0.4344], ["C", "2i", 0.2579, 0.1394, 0.0318], ["C", "2i", 0.2616, 0.626, 0.1368], ["C", "2i", 0.2634, 0.4672, 0.0913], ["C", "2i", 0.2676, 0.5516, 0.723], ["C", "2i", 0.2664, 0.7131, 0.7507], ["C", "2i", 0.4093, 0.9446, 0.3676], ["H", "2i", 0.0968, 0.3667, 0.7506], ["H", "2i", 0.0951, 0.9398, 0.8497], ["H", "2i", 0.201, 0.7092, 0.4268], ["H", "2i", 0.2283, 0.0246, 0.0103], ["H", "2i", 0.2848, 0.4864, -0.0179], ["H", "2i", 0.3019, 0.2139, 0.9378], ["H", "2i", 0.3923, 0.0932, 0.082], ["H", "2i", 0.3995, 0.4734, 0.6613], ["H", "2i", 0.3964, 0.7627, 0.709], ["H", "2i", 0.4016, 0.3654, 0.117], ["N", "2i", 0.2562, 0.3852, 0.4359], ["N", "2i", 0.2632, 0.7514, 0.1737], ["N", "2i", 0.4222, 0.0744, 0.6855]], "relaxed_in": "r²SCAN+rVV10", "starting_structure": "a measured one from the Crystallography Open Database"}, "ground_state": {"method": "r²SCAN+rVV10", "program": "dft", "energy_above_hull_meV_per_atom": 272, "magnetic_order": "none"}, "notes_on_the_results": {"notes": ["Without the coupling, neither edge is a threefold level that lies clear of the other bands, so no split-off energy is given.", "The remaining notes are on the crystal's structure and ground state.", "Its volume ends 9% smaller than in the measured structure from which it began. The calculation leaves out thermal and zero-point expansion.", "In our tests on crystals of molecules, so narrow a gap in r²SCAN+rVV10 was typically 25 to 40% narrower than HSE06's, which may itself be too narrow."]}, "run_times": {"this_property": ["r²SCAN single point, 2 runs (54 atoms): 6 s (18 k-points) and 14 s (90 k-points) on 16 vCPUs (AMD EPYC).", "r²SCAN single point with band energies, 2 runs (54 atoms, 18 k-points): 10 s (bands at 29 k-points) and 14 s (bands at 54 k-points) on 16 vCPUs (AMD EPYC).", "r²SCAN+SOC single point with band energies (54 atoms, 18 k-points, with a search for the band edges over many further k-points): 34 s on 16 vCPUs (AMD EPYC).", "Together these used 21 vCPU-minutes."]}}